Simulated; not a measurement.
{"formula": "CsIO3", "space_group": "R3m", "property": "infrared spectrum", "method": {"name": "r²SCAN, from the harmonic vibrations at Γ and the Born charges", "program": "dft", "known_error": "In our tests of r²SCAN on 200 measured infrared and Raman lines of 41 crystals, half of the frequencies were within 1.6% and nine in ten within 7%, soft ones worst, but no intensity was compared with a measurement."}, "notes": ["By symmetry, the optical modes are 3A1 + 4E, seen in both Raman and infrared spectra; and A2, seen in neither.", "Only a few kinds of bond are examined in naming a mode's motion, so it may also stretch others.", "The lines are at their harmonic, transverse frequencies. Stability away from Γ wasn't calculated. Intensities are areas, averaged over directions and for a mole of the formula as it's written. A relative one has the largest as 100, and is null where symmetry forbids the line. Brackets give the direction of the field that is absorbed. Only the main shares of the kinetic energy are given.", "The values leave out spin–orbit coupling.", "The remaining notes are on the crystal's structure and ground state.", "The gap in r²SCAN is typically 20 to 30% too narrow, by our tests.", "With spin–orbit coupling a gap in r²SCAN is usually too narrow, so it needn't be nearer the real one than the gap without."], "structure": {"cell": {"a": 6.632, "c": 8.122}, "sites": [["Cs", "3a", 0, 0, 0], ["I", "3a", 0, 0, 0.4823], ["O", "9b", 0.1399, 0.8601, 0.3787]], "relaxed_in": "r²SCAN", "starting_structure": "a calculated one from the Open Quantum Materials Database"}, "values": {"infrared_active_lines": 7, "strongest_line_cm-1": 740, "its_intensity_km_per_mol": 1347, "total_intensity_km_per_mol": 1915, "highest_polar_longitudinal_frequency_cm-1": 806, "lines": [{"frequency_cm-1": 78, "symmetry": "A1 (∥ c)", "relative_intensity": 2, "raman_active": true, "kinetic_energy": "Cs 57%, I 32%"}, {"frequency_cm-1": 78, "symmetry": "E (⊥ c)", "relative_intensity": 4, "raman_active": true, "kinetic_energy": "Cs 57%, I 32%"}, {"frequency_cm-1": 127, "symmetry": "A2", "relative_intensity": null, "raman_active": false, "kinetic_energy": "O 100%", "motion": "turns IO₃ groups"}, {"frequency_cm-1": 153, "symmetry": "E (⊥ c)", "relative_intensity": 5, "raman_active": true, "kinetic_energy": "O 94%", "motion": "turns IO₃ groups"}, {"frequency_cm-1": 299, "symmetry": "E (⊥ c)", "relative_intensity": 9, "raman_active": true, "kinetic_energy": "O 92%", "motion": "bends IO₃ groups"}, {"frequency_cm-1": 338, "symmetry": "A1 (∥ c)", "relative_intensity": 13, "raman_active": true, "kinetic_energy": "O 81%, I 19%", "motion": "bends IO₃ groups"}, {"frequency_cm-1": 740, "symmetry": "E (⊥ c)", "relative_intensity": 100, "raman_active": true, "kinetic_energy": "O 87%", "motion": "stretches I–O antisymmetrically"}, {"frequency_cm-1": 767, "symmetry": "A1 (∥ c)", "relative_intensity": 11, "raman_active": true, "kinetic_energy": "O 92%", "motion": "stretches I–O symmetrically"}]}, "ground_state": {"method": "r²SCAN", "program": "dft", "energy_above_hull_meV_per_atom": 0, "magnetic_order": "none"}, "notes_on_the_results": {"notes": ["The Born charges, as means over directions and each element's atoms, are 1.35 for Cs, 3.23 for I and −1.53 for O. A line's dipole needn't follow from the mean Born charges, since their principal values run from 2.34 to 3.68 for I and from −2.59 to −0.99 for O."]}, "run_times": {"this_property": ["r²SCAN DFPT Γ-point phonons, permittivity and Born charges with their ground state (5 atoms, 108 k-points, further k-points of its own for the field's response): 24 s on 4 vCPUs (AMD EPYC)."]}}